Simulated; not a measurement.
{"formula": "RhHf3S6", "space_group": "R-3", "property": "electric field gradients and quadrupole couplings", "method": {"name": "r²SCAN", "program": "dft", "known_error": "In our tests on 74 crystals, none a known magnet or with a U, 83 quadrupole couplings lay typically 10% from the measured ones, but small ones can be far off, and in four salts with nearly degenerate d orbitals Fe's Mössbauer splittings were mostly 1.6 to 3 times too large."}, "notes": ["The gradients are for atoms at rest. Vzz is the tensor's principal value of largest size. A coupling is the size of eQVzz/h, for the isotope's tabulated quadrupole moment Q (Stone, IAEA, INDC(NDS)-0833, 2021). A site's number counts its element's sites in the structure's order.", "Spin–orbit coupling is left out, which can move the gradients at and beside Hf. In our tests it moved some heavy elements' by next to nothing, and Bi's in Bi₂Se₃ by over half.", "The gradients are those of the magnetic state, whose order, uneven filling of the orbitals or slight distortion can give a site a gradient or an asymmetry that the structure's symmetry forbids. Where it makes a site's atoms differ, the largest is given. An NQR line leaves out the hyperfine field of that order, which would split it.", "The remaining notes are on the crystal's structure and ground state.", "The magnetic orders were compared without spin–orbit coupling, which is strong on Rh, and can change which is lowest.", "r²SCAN can give a metal moments that are too large, or that the real one lacks, and can choose the wrong order."], "caution": "Some of these results are doubtful; see the notes after them.", "structure": {"cell": {"a": 6.209, "c": 17.634}, "sites": [["Rh", "3a", 0, 0, 0], ["Hf", "3b", 0, 0, 0.5], ["Hf", "6c", 0, 0, 0.1718], ["S", "18f", 0.0033, 0.3404, 0.7488]], "relaxed_in": "r²SCAN", "starting_structure": "a calculated one from the Alexandria database"}, "values": {"sites": {"Rh": {"Vzz_1e21_V_per_m2": 1.88, "asymmetry": 0.0}, "Hf1": {"Vzz_1e21_V_per_m2": -3.58, "asymmetry": 0.0, "isotope": "177Hf", "quadrupole_coupling_size_MHz": 292, "highest_NQR_line_MHz": 62.5}, "Hf2": {"Vzz_1e21_V_per_m2": -6.24, "asymmetry": 0.0, "isotope": "177Hf", "quadrupole_coupling_size_MHz": 508, "highest_NQR_line_MHz": 109}, "S": {"Vzz_1e21_V_per_m2": 4.99, "asymmetry": 0.36, "Vzz_axis": "towards a neighbouring Rh", "isotope": "33S", "quadrupole_coupling_size_MHz": 8.37, "highest_NQR_line_MHz": 4.27}}}, "ground_state": {"method": "r²SCAN", "program": "dft", "energy_above_hull_meV_per_atom": 85, "magnetic_order": "antiferromagnetic"}, "notes_on_the_results": {"notes": ["By Löwdin's projections, S's p orbital along the axis of Vzz holds 1.47 electrons, and the two across it 1.56 each on average. These counts move charge from anions to cations, so they compare only between sites with like neighbours, and to about 0.03 electron. In our tests an imbalance of under 0.2 electron followed the gradient poorly.", "At Rh, Hf1 and Hf2, a coarser mesh of k-points may change the gradient by up to a quarter, or by 0.04 × 10²¹ V/m² where it is small."]}, "run_times": {"this_property": ["r²SCAN single point with electric field gradients, 2 runs (20 atoms, spin-polarised): 33 s (256 k-points) and 51 s (500 k-points) on 16 vCPUs (AMD EPYC).", "r²SCAN single point (20 atoms, 256 k-points, spin-polarised): 37 s on 16 vCPUs (AMD EPYC).", "Together these used 32 vCPU-minutes."]}}